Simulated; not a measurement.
{"formula": "K4Tb3ErSe8", "space_group": "R-3m", "property": "refractive index and optical absorption", "method": {"name": "r²SCAN+rVV10 by independent particles, moved to HSE06's gap, without excitons, local fields, phonons or spin–orbit coupling", "program": "our DFT code", "known_error": "We have no test with 4f electrons held in the core, and in our tests on 54 other crystals with direct gaps over 1.2 eV, it missed the refractive index measured below the gap by 3% on average."}, "notes": ["The 4f electrons of Tb and Er are held in the core, so every transition from or to them is missing, and the real crystal can absorb light below these onsets.", "The onsets share the error of HSE06's gap. In our tests on six semiconductors with 4f electrons in the core, HSE06's gap was narrower than the measured one, mostly an edge of absorption, by 0.35 eV on average and by up to 0.6.", "The remaining notes are on the crystal's structure and ground state.", "Tb and Er are calculated as trivalent, with their 4f electrons held in the core, so those moments and levels are left out. Their PAW files are pslibrary's, regenerated with an added f projector that was set by agreement with VASP.", "The gap in r²SCAN+rVV10 is usually too narrow, but the 4f levels that are left out, above all Pr's and Tb's, can really lie inside a wide gap, and make the real one narrower still."], "structure": {"cell": {"a": 8.343, "c": 22.661}, "sites": [["K", "3a", 0, 0, 0], ["K", "9e", 0.5, 0, 0], ["Tb", "9d", 0.5, 0, 0.5], ["Er", "3b", 0, 0, 0.5], ["Se", "6c", 0, 0, 0.2363], ["Se", "18h", 0.1652, 0.8348, 0.5692]], "relaxed_in": "r²SCAN+rVV10", "starting_structure": "a calculated one from the Alexandria database"}, "values": {"refractive_index_at_long_wavelengths": 2.29, "electronic_permittivity": 5.23, "refractive_index_at_589_nm": 2.43, "refractive_index_at_589_nm_by_polarisation": {"across c": 2.49, "along c": 2.31}, "birefringence_at_long_wavelengths": 0.127, "birefringence_at_589_nm": 0.176, "abbe_number": null, "onset_of_direct_absorption_at_1_per_μm_eV": 3.46, "onset_above_band_gap_eV": 0.78, "onset_of_direct_absorption_at_10_per_μm_eV": 3.57, "direct_absorption_at_589_nm_per_μm": 0, "efficiency_of_an_ideal_solar_cell_0.5_μm_thick_by_direct_absorption_percent": 1.3}, "ground_state": {"method": "r²SCAN+rVV10", "program": "our DFT code", "energy_above_hull_meV_per_atom": 0, "magnetic_order_without_4f_moments": "none"}, "notes_on_the_results": {"notes": ["Every transition is moved up by 0.47 eV, which makes the least direct gap 2.68 eV, as in HSE06. That is also its band gap. The calculated cell is nearly 4 copies of a smaller one, whose bands it folds together, so the least direct gap here may be an indirect gap of that smaller cell.", "The transition across r²SCAN+rVV10's least direct gap, at Γ in this cell's folded zone, is forbidden or nearly so: its Kane energy 2|p|²/m is under 0.01 eV. The first transition at that point whose mean Kane energy is 1 eV or more lies 0.80 eV higher.", "Direct absorption that is under 1 per μm, but can still matter in a thick piece, begins at the least direct gap of 2.68 eV.", "Some polarisation reaches 1 per μm at 3.45 eV, and at 3.54 eV all of them do, a spread of 0.09 eV. By axis, it is first reached at 3.45 eV across c and 3.54 eV along c.", "Up to 10 eV, the mean ε₂, smoothed by 0.1 eV, has peaks of 9.3 at 4.1 eV, 8.1 at 6.6 eV and 8.2 at 7.6 eV.", "The mean index rises by 0.1303 from 656 to 486 nm, for an Abbe number of 11.0, which doesn't count, since the crystal absorbs at or near those wavelengths.", "Sunlight (AM1.5G) offers 4.2 mA/cm² above the band gap of 2.68 eV, of which a film 500 nm thick on a mirror, with no reflection at its front, absorbs 0.6. With only the radiative loss of a perfect absorber with that gap, a film's efficiency would be 1.3%."]}, "run_times": {"this_property": ["Our DFT code, HSE06 single point with band energies (16 atoms, 25 k-points, bands at 2 k-points): 2.9 min on 16 vCPUs (Intel Xeon).", "Our DFT code, r²SCAN+rVV10 single point with independent-particle optics (16 atoms, 50 k-points, 205 bands, k·p interpolation between the k-points): 2.7 min on 4 vCPUs (Intel Xeon).", "Our DFT code, r²SCAN+rVV10 single point with independent-particle optics (16 atoms, 50 k-points, 1 k-point for the optics, 50 empty bands): 83 s on 4 vCPUs (Intel Xeon).", "Together these used 63 vCPU-minutes."]}}